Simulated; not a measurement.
{"formula": "Hf2AlGe4", "space_group": "P-4m2", "property": "electric field gradients and quadrupole couplings", "method": {"name": "r²SCAN", "program": "dft", "known_error": "In our tests on 74 crystals, 83 quadrupole couplings of various elements lay typically 10% from the measured ones, and within 25% four times in five, though small ones can be far off."}, "notes": ["The gradients are for atoms at rest. Vzz is the tensor's principal value of largest size. A coupling is the size of eQVzz/h, for the isotope's tabulated quadrupole moment Q (Stone, IAEA, INDC(NDS)-0833, 2021). A site's number counts its element's sites in the structure's order.", "Spin–orbit coupling is left out, which can move the gradients at and beside Hf. In our tests it moved some heavy elements' by next to nothing, and Bi's in Bi₂Se₃ by over half."], "caution": "Some of these results are doubtful; see the notes after them.", "values": {"sites": {"Hf": {"Vzz_1e21_V_per_m2": -6.2, "asymmetry": 0.78, "isotope": "177Hf", "quadrupole_coupling_size_MHz": 505, "highest_NQR_line_MHz": 101}, "Al": {"Vzz_1e21_V_per_m2": -0.14, "asymmetry": 0.0, "Vzz_axis": "along c", "isotope": "27Al", "quadrupole_coupling_size_MHz": 0.5, "highest_NQR_line_MHz": 0.15}, "Ge1": {"Vzz_1e21_V_per_m2": -14.2, "asymmetry": 0.0, "isotope": "73Ge", "quadrupole_coupling_size_MHz": 67.2, "highest_NQR_line_MHz": 11.2}, "Ge2": {"Vzz_1e21_V_per_m2": -12.4, "asymmetry": 0.0, "isotope": "73Ge", "quadrupole_coupling_size_MHz": 58.5, "highest_NQR_line_MHz": 9.76}, "Ge3": {"Vzz_1e21_V_per_m2": 13.9, "asymmetry": 0.22, "isotope": "73Ge", "quadrupole_coupling_size_MHz": 65.7, "highest_NQR_line_MHz": 10.9}}}, "structure": {"cell": {"a": 3.749, "c": 9.271}, "sites": [["Hf", "2g", 0, 0.5, 0.2671], ["Al", "1a", 0, 0, 0], ["Ge", "1c", 0.5, 0.5, 0.5], ["Ge", "1d", 0, 0, 0.5], ["Ge", "2g", 0, 0.5, 0.8211]], "relaxed_in": "r²SCAN", "starting_structure": "a calculated one from the Alexandria database"}, "ground_state": {"method": "r²SCAN", "program": "dft", "energy_above_hull_meV_per_atom": 87, "magnetic_order": "none"}, "notes_on_the_results": {"notes": ["At Al, a coarser mesh of k-points changes the gradient by 6%.", "By Löwdin's projections, Al's p orbital along the axis of Vzz holds 0.71 electrons, and the two across it 0.70 each on average. These counts move charge from anions to cations, so they compare only between sites with like neighbours, and to about 0.03 electron. In our tests an imbalance of under 0.2 electron followed the gradient poorly.", "At Hf, Ge1, Ge2 and Ge3, a coarser mesh of k-points may change the gradient by up to a quarter, or by 0.04 × 10²¹ V/m² where it is small."]}, "run_times": {"this_property": ["r²SCAN single point with electric field gradients (7 atoms, 2,904 k-points): 40 s on 16 vCPUs (Intel Xeon).", "r²SCAN single point with electric field gradients (7 atoms, 1,440 k-points): 63 s on 4 vCPUs (Intel Xeon).", "r²SCAN single point (7 atoms, 726 k-points): 53 s on 4 vCPUs (Intel Xeon).", "Together these used 18 vCPU-minutes."]}}